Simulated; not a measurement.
{"formula": "Pd3Au8", "space_group": "C2/m", "property": "optical response and colour of a metal", "method": {"name": "r²SCAN", "program": "dft", "known_error": "In our tests on 21 metals, its reflectance near 633 nm missed the measured one by 4 percentage points in the median, but by 19 to 28 in copper, TiN and AuAl₂, and in an earlier test by 38 in VN."}, "notes": ["The spectrum is that of independent particles, without local fields or spin–orbit coupling. The free electrons' damping isn't calculated, but taken as 0.1 eV. The transitions between bands are smeared by 0.1 eV, and their lifetimes, which would smooth peaks and dips, are left out.", "A reflectance is a flat surface's at normal incidence, and the colour is that of its mirror reflection in daylight. They and ε are means over polarisations. The film is free-standing and has that mean ε, and the sunlight is AM1.5G. The sphere is far smaller than the wavelength, and a value for a range is a mean over photon energy.", "r²SCAN puts the filled d bands of Au too high, so any transitions from them begin too low, in a true metal by some tenths of an eV.", "The lowest plasmon is taken as the first energy at which ε₁ rises through zero with an ε₂ under 2, or under 5 if that zero is sharp. The strongest peak of energy loss can lie far higher. Over 8 eV ε₁ often grazes zero, so the plasmon can be many eV wide, and another zero could have counted. Its energy hasn't been tested against measurement."], "structure": {"cell": {"a": 9.023, "b": 4.088, "c": 10.351, "beta": 105.21}, "sites": [["Pd", "2a", 0, 0, 0], ["Pd", "4i", 0.0924, 0, 0.6355], ["Au", "4i", 0.1801, 0, 0.2733], ["Au", "4i", 0.2734, 0, 0.9089], ["Au", "4i", 0.3654, 0, 0.5447], ["Au", "4i", 0.4532, 0, 0.1826]], "relaxed_in": "r²SCAN", "starting_structure": "a calculated one from the Alexandria database"}, "values": {"unscreened_plasma_energy_of_free_electrons_eV": 6.33, "least_unscreened_plasma_energy_over_polarisations_eV": 5.87, "polarisation_of_plasmon_and_onset": "in the direction in which the crystal conducts best", "lowest_plasmon_eV": 23.86, "interband_onset_eV": null, "reflectance_percent": {"450 nm": 51, "550 nm": 56, "633 nm": 60, "650 nm": 61}, "permittivity_at_633_nm": {"ε1": -7.1, "ε2": 14}, "interband_ε2": {"0.5 eV": 84, "0.75 eV": 27, "1 eV": 14, "1.25 eV": 17, "1.5 eV": 16, "2 eV": 14, "3 eV": 10, "5 eV": 4.9}, "plasmonic_quality_−ε1/ε2_at_633_nm": 0.49, "colour_CIELAB": {"L*": 80, "a*": 2, "b*": 4, "C*": 5}, "sunlight_absorbed_by_an_opaque_piece_percent": 33, "daylight_through_a_10_nm_film_percent": 31, "width_of_hyperbolic_range_eV": 0.0, "absorption_of_a_small_sphere_in_water_um2_per_um3": {"400 to 700 nm": 21, "700 to 1350 nm": 5.4}, "mean_interband_ε2_from_800_to_2500_nm": 26}, "ground_state": {"method": "r²SCAN", "program": "dft", "energy_above_hull_meV_per_atom": 0, "magnetic_order": "none"}, "notes_on_the_results": {"notes": ["The free electrons' plasma energy is 6.33 eV (7.1 perpendicular to the bc plane, 6.0 along b and 5.9 along c). The plasmon is given for light polarised in the direction in which the crystal conducts best. That polarisation's ε₁ first rises through zero at 5.38 eV, but with an ε₂ of 4.7 that is too damped to count as a plasmon. With such a loss a zero counts only if its width is under a fifth of its energy, and this one's width is more than that energy. The lowest zero that is sharp, or has little loss, is the plasmon at 23.86 eV.", "For light polarised in the direction in which the crystal conducts best, the ε₂ of the transitions between bands is already over 1 at 0.3 eV, the lowest energy that is looked at, so no onset is given. A clear window, in which it stays under 1 just above the plasmon, is looked for only where the plasmon lies under 5 eV.", "At 633 nm, depending on the polarisation, the reflectance runs from 57 to 62%, a contrast of 5 points.", "The absorption of a small sphere of it in water has no strong, clear peak between 0.5 and 5 eV, but rises to 78 μm² per μm³ by 5 eV. The sphere's plasmon needs ε₁ near −3.5 and a small ε₂.", "From 5.28 eV to 5.42 eV, ε₁ is negative for one polarisation and positive for another. But to count as hyperbolic it has to be larger in size than ε₂ in both, and no such range is 0.05 eV wide. Within that stretch it comes nearest at 5.35 eV, where ε is −0.10 + 4.7i at 43° from a and 0.10 + 4.6i at 28° from c."]}, "run_times": {"this_property": ["r²SCAN single point with independent-particle optics (11 atoms, 384 k-points, 192-point k-mesh for the optics, 175 bands, k·p interpolation between the k-points): 87 s on 16 vCPUs (AMD EPYC)."]}}